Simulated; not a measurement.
{"formula": "Cs4Ca3F10", "space_group": "I4/mmm", "property": "effective masses", "method": {"name": "r²SCAN without spin–orbit coupling or phonons, as the bare bands' conductivity masses, averaged over each edge's carriers at 300 K", "program": "The DFT code and BoltzTraP2 26.3.1", "known_error": "We have no test on bands as narrow as its holes', whose masses depend strongly on the functional, and whose real carriers often hop as small polarons, while in our tests the electrons' masses of 12 semiconductors were 8% off HSE06's."}, "notes": ["A carrier's mass is the harmonic mean over directions.", "The distance to the next band is the least at one k-point, among the states within 0.1 eV of the edge.", "Values are capped at 50 mₑ. A heavier mass is only rough, and the interpolation's noise can make it far too light.", "Coordinates of k are in the reciprocal axes of the conventional cell.", "The remaining notes are on the crystal's structure and ground state.", "The gap of a halide in r²SCAN is typically 25 to 35% too narrow, by our tests."], "structure": {"cell": {"a": 4.508, "c": 32.918}, "sites": [["Cs", "4e", 0, 0, 0.2957], ["Cs", "4e", 0, 0, 0.4315], ["Ca", "2a", 0, 0, 0], ["Ca", "4e", 0, 0, 0.1377], ["F", "4c", 0, 0.5, 0], ["F", "4e", 0, 0, 0.0687], ["F", "4e", 0, 0, 0.2056], ["F", "8g", 0, 0.5, 0.1374]], "relaxed_in": "r²SCAN", "starting_structure": "a calculated one from the Alexandria database"}, "values": {"electron_mass_mₑ": 0.63, "electron_masses_by_direction_mₑ": {"in the ab plane": 0.5, "along c": 1.4}, "electron_density_of_states_mass_mₑ": 0.63, "effective_density_of_conduction_states_at_300_K_per_cm3": 1.3e+19, "conduction_bottom_at": "Γ", "distance_to_the_next_conduction_band_eV": 0.35, "hole_mass_mₑ": 4.4, "hole_masses_by_direction_mₑ": {"in the ab plane": 3.0, "along c": "over 50"}, "hole_density_of_states_mass_mₑ": 9.3, "effective_density_of_valence_states_at_300_K_per_cm3": 7.1e+20, "valence_top_at": "zone-boundary point k = (0.5, 0.5, 0)", "distance_to_the_next_valence_band_eV": 0.0}, "ground_state": {"method": "r²SCAN", "program": "dft", "energy_above_hull_meV_per_atom": 0, "magnetic_order": "none"}, "notes_on_the_results": {"notes": ["Holes, whose edge lies at the zone-boundary point k = (0.5, 0.5, 0): 2.96 mₑ in the ab plane and 2600 along c, with a harmonic mean of 4.43. Their density-of-states mass, with all bands and valleys, is 9.32 mₑ. Two bands meet at the edge, to within 5 meV."]}, "run_times": {"this_property": ["r²SCAN single point with band energies (17 atoms, 25 k-points, bands at 30 k-points): 20 s on 4 vCPUs (Intel Xeon).", "r²SCAN single point with band energies, 4 runs (17 atoms, 25 k-points): from 11 s (bands at 99 k-points) to 23 s (bands at 320 k-points) on 16 vCPUs (Intel Xeon), summing to 63 s.", "BoltzTraP2, band interpolation and Boltzmann transport (17 atoms, 15 bands, 155 irreducible k-points): 5 s on 4 vCPUs (AMD EPYC).", "Together these used 18 vCPU-minutes."]}}